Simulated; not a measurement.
{"formula": "Ba3CaMg4", "space_group": "P4/mmm", "property": "electric field gradients and quadrupole couplings", "method": {"name": "r²SCAN", "program": "dft", "known_error": "In our tests on 74 crystals, 83 quadrupole couplings of various elements lay typically 10% from the measured ones, and within 25% four times in five, though small ones can be far off."}, "notes": ["The gradients are for atoms at rest. Vzz is the tensor's principal value of largest size. A coupling is the size of eQVzz/h, for the isotope's tabulated quadrupole moment Q (Stone, IAEA, INDC(NDS)-0833, 2021). A site's number counts its element's sites in the structure's order."], "caution": "Some of these results are doubtful; see the notes after them.", "values": {"sites": {"Ba1": {"Vzz_1e21_V_per_m2": -2.38, "asymmetry": 0.0, "isotope": "137Ba", "quadrupole_coupling_size_MHz": 13.6, "highest_NQR_line_MHz": 6.8}, "Ba2": {"Vzz_1e21_V_per_m2": -2.14, "asymmetry": 0.0, "isotope": "137Ba", "quadrupole_coupling_size_MHz": 12.2, "highest_NQR_line_MHz": 6.11}, "Ca": {"Vzz_1e21_V_per_m2": 1.32, "asymmetry": 0.0, "isotope": "43Ca", "quadrupole_coupling_size_MHz": 1.3, "highest_NQR_line_MHz": 0.278}, "Mg1": {"Vzz_1e21_V_per_m2": 0.01}, "Mg2": {"Vzz_1e21_V_per_m2": -0.08, "asymmetry": 0.0, "Vzz_axis": "along c (towards a neighbouring Mg)", "isotope": "25Mg", "quadrupole_coupling_size_MHz": 0.381, "highest_NQR_line_MHz": 0.114}}}, "structure": {"cell": {"a": 4.268, "c": 17.198}, "sites": [["Ba", "1a", 0, 0, 0], ["Ba", "2g", 0, 0, 0.2628], ["Ca", "1b", 0, 0, 0.5], ["Mg", "2h", 0.5, 0.5, 0.1308], ["Mg", "2h", 0.5, 0.5, 0.3998]], "relaxed_in": "r²SCAN", "starting_structure": "a calculated one from the Alexandria database"}, "ground_state": {"method": "r²SCAN", "program": "dft", "energy_above_hull_meV_per_atom": 33, "magnetic_order": "none"}, "notes_on_the_results": {"notes": ["At Mg1, a coarser mesh of k-points changes the gradient by 51%.", "At Mg2, a coarser mesh of k-points changes the gradient by 15%.", "At Ba1, Ba2 and Ca, a coarser mesh of k-points may change the gradient by up to a quarter, or by 0.04 × 10²¹ V/m² where it is small.", "At Mg1 the asymmetry comes out as 0.00, with Vzz along c, and 25Mg's coupling and highest NQR line as 0.07 and 0.021 MHz. Only Vzz is given as a value, and it shows only that the gradient is near zero, since in a metal so small a one may be mostly the k-mesh's noise."]}, "run_times": {"this_property": ["r²SCAN single point with electric field gradients (8 atoms, 1,350 k-points): 13 s on 16 vCPUs (AMD EPYC).", "r²SCAN single point with electric field gradients (8 atoms, 676 k-points): 23 s on 4 vCPUs (AMD EPYC).", "Together these used 5.0 vCPU-minutes."]}}